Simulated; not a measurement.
{"material": "amorphous Ge₃₀As₁₆S₅₄", "family": "chalcogenide glasses", "design": {"Ge": 30, "As": 16, "Sb": 0, "Si": 0, "Ga": 0, "chalcogens": {"S": 100}}, "nominal_atomic_percent": {"Ge": 30, "As": 16, "S": 54.0}, "method": "A learned potential (a NEP fitted to r²SCAN-D3) cooled 16 melts of about 400 atoms from 1400 K at 0.5 K/ps in LAMMPS. The melts were cooled under 0.1 GPa, which was then released. The densities and neighbours are the potential's, at 300 K, over the 16 that stayed amorphous. The mean coordination counts an atom's neighbours, which lie within 1.18 times the sum of the covalent radii. The neighbours are counted in the same way. The rest are means over small cells, which the potential quenched faster. r²SCAN-D3 in the DFT code relaxed the atoms without spin, in a cell whose volume the potential had set, and HSE06 was run on the result. A gap lies between a cell's highest filled and lowest empty levels at Γ. The gap without tail states leaves about four orbitals per hundred atoms out of each band. The formation energy is from the elements' crystals, with no correction. The quench is many orders of magnitude faster than any real melt's, and the glass has no hydrogen or pores, so a deposited film may be denser or lighter. This composition may crystallise or unmix when it is really melted. In tests r²SCAN-D3 lowered the potential's resting cells by 20 to 75 meV/atom, so the potential's structures are approximate.", "check_against_measurements": {"summary": "This method's density was compared with 44 bulk chalcogenide glasses. It was 5% low on average and 12% low at worst, and a change between any two was off by 4.4% (root mean square). Between like glasses of one series it did no better than keeping the volume of an atom constant. The error follows the composition, for a reason that is unchecked. Ge–As–Se glasses with at most 25% Ge and at least 60% Se were 6 to 10% too light and GeS₂ 12%, while selenides with 33 to 40% Ge were within 2%, glasses with Ga within about 3%, and tellurides 0 to 5% too light. The number density is the same quantity over the known mean mass, so it has the same errors. No deposited film was compared, and nor was any gap, formation energy or coordination number.", "properties": {"density": {"bar": "met", "least_change_taken_as_resolved": "13%"}, "number density": {"bar": "met", "least_change_taken_as_resolved": "13%"}}}, "density_g_per_cm3": {"mean": 3.149, "standard_error": 0.014}, "atoms_per_nm3": {"mean": 37.122, "standard_error": 0.164}, "mean_coordination": {"mean": 2.739, "standard_error": 0.003}, "formation_energy_ev_per_atom": {"mean": -0.189, "standard_error": 0.004}, "r2scan_gap_ev": {"mean": 1.034, "standard_error": 0.114}, "r2scan_gap_without_tail_states_ev": {"mean": 1.954, "standard_error": 0.083}, "hse06_gap_ev": {"mean": 1.467, "standard_error": 0.115}, "hse06_gap_without_tail_states_ev": {"mean": 2.487, "standard_error": 0.088}, "each_glass_density_g_per_cm3": [3.059, 3.09, 3.135, 3.122, 3.047, 3.188, 3.149, 3.161, 3.242, 3.176, 3.149, 3.124, 3.146, 3.206, 3.243, 3.151], "neighbours": {"As": {"As": {"number": 1.348, "distance_angstrom": 2.506}, "Ge": {"number": 0.753, "distance_angstrom": 2.494}, "S": {"number": 0.92, "distance_angstrom": 2.277}}, "Ge": {"As": {"number": 0.402, "distance_angstrom": 2.494}, "Ge": {"number": 0.222, "distance_angstrom": 2.548}, "S": {"number": 3.202, "distance_angstrom": 2.266}}, "S": {"As": {"number": 0.273, "distance_angstrom": 2.277}, "Ge": {"number": 1.779, "distance_angstrom": 2.266}, "S": {"number": 0.001, "distance_angstrom": 2.047}}}, "small_cells": {"asked": 6, "relaxed": 6, "with_hse06": 6, "whose_relaxation_ended_early": 0, "with_crystalline_order": 0}, "run_times": ["a learned potential's quench at 0.5 K/ps in LAMMPS, 4 melts to a run, 4 runs (400 atoms): 7,191 to 7,351 s each on 4 vCPUs (AMD EPYC).", "a learned potential's quench of 6 small cells in LAMMPS (79 atoms): 273 s on 4 vCPUs (AMD EPYC).", "r²SCAN-D3 relaxation, 6 runs (76 to 82 atoms): 50 to 278 s each on 16 vCPUs (AMD EPYC, Intel Xeon).", "r²SCAN-D3 single point, 6 runs (76 to 82 atoms): 6 to 24 s each on 16 vCPUs (AMD EPYC, Intel Xeon).", "HSE06 single point, 6 runs (76 to 82 atoms): 15 to 51 s each on 16 vCPUs (AMD EPYC)."]}